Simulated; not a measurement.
{"formula": "Fe5Pt6Ge", "space_group": "Immm", "property": "Bader charges", "method": {"name": "r²SCAN, with Bader's analysis of the density", "program": "our DFT code", "known_error": "In our tests on over 100 crystals, our DFT code's and VASP's mean charges of an element differed by 0.01 e in the median, and by about 0.3 e at most, in perchlorates, where our DFT code's match a calculation with all the electrons."}, "notes": ["Sites are numbered by element in the order of the structure's list, and are given only where an element's atoms differ by 0.05 e or more.", "A Bader charge is not an oxidation state: in a salt it's usually smaller, and in an alloy it also counts how the atoms share the space.", "Our own script averages the atoms' charges, and gives any maximum of the density on a bond between two like atoms of a non-metal or metalloid to those atoms.", "Electrons between the atoms, as in an electride, count as an atom's unless the density has a maximum there.", "The values leave out spin–orbit coupling.", "The remaining notes are on the crystal's structure and ground state.", "r²SCAN puts the magnetic metals Cr, Fe and Co too low in energy beside many of their compounds, so one that has been made can seem unstable, most of all where that element is among its competing phases.", "r²SCAN can give a metal moments that are too large, or that the real one lacks, and can choose the wrong order."], "structure": {"cell": {"a": 3.889, "b": 7.432, "c": 11.701}, "sites": [["Fe", "2a", 0, 0, 0], ["Fe", "4i", 0, 0, 0.3164], ["Fe", "4j", 0.5, 0, 0.16], ["Pt", "4h", 0, 0.2408, 0.5], ["Pt", "8l", 0, 0.2565, 0.167], ["Ge", "2d", 0.5, 0, 0.5]], "relaxed_in": "r²SCAN", "starting_structure": "a calculated one from the Alexandria database"}, "values": {"mean_charges_e": {"Fe": 0.77, "Pt": -0.74, "Ge": 0.59}, "charges_of_unlike_sites_e": {"Fe1": 0.75, "Fe2": 0.81, "Fe3": 0.74}, "mean_basin_volumes_Å3": {"Fe": 10.1, "Pt": 17.7, "Ge": 12.2}}, "ground_state": {"method": "r²SCAN", "program": "our DFT code", "energy_above_hull_meV_per_atom": 36, "magnetic_order": "ferromagnetic"}, "run_times": {"this_property": ["Our DFT code, r²SCAN single point with Bader charges (12 atoms, 540 k-points, spin-polarised): 56 s on 16 vCPUs (AMD EPYC)."]}}